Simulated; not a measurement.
{"formula": "C2PCl9", "space_group": "R-3m", "property": "electric field gradients and quadrupole couplings", "method": {"name": "r²SCAN+rVV10", "program": "dft", "known_error": "In our tests on 74 crystals, 83 quadrupole couplings of various elements lay typically 10% from the measured ones, and within 25% four times in five, though small ones can be far off."}, "notes": ["The gradients are for atoms at rest. Vzz is the tensor's principal value of largest size. A coupling is the size of eQVzz/h, for the isotope's tabulated quadrupole moment Q (Stone, IAEA, INDC(NDS)-0833, 2021). A site's number counts its element's sites in the structure's order.", "The remaining notes are on the crystal's structure and ground state.", "In a crystal of molecules, the gap in r²SCAN+rVV10 was typically 35 to 45% narrower than by G₀W₀ in our tests."], "structure": {"cell": {"a": 10.293, "c": 17.363}, "sites": [["C", "6c", 0, 0, 0.127], ["C", "6c", 0, 0, 0.3595], ["P", "6c", 0, 0, 0.2429], ["Cl", "18h", 0.0936, 0.9064, 0.6056], ["Cl", "18h", 0.0936, 0.9064, 0.9073], ["Cl", "18h", 0.1147, 0.8853, 0.2432]], "relaxed_in": "r²SCAN+rVV10", "starting_structure": "a calculated one from the Materials Cloud three-dimensional crystals database, as copied in the data set Massive Atomic Diversity"}, "values": {"sites": {"C1": {"Vzz_1e21_V_per_m2": -2.5, "asymmetry": 0.0}, "C2": {"Vzz_1e21_V_per_m2": -2.56, "asymmetry": 0.0}, "P": {"Vzz_1e21_V_per_m2": -6.65, "asymmetry": 0.0}, "Cl1": {"Vzz_1e21_V_per_m2": 39.4, "asymmetry": 0.05, "Vzz_axis": "towards a neighbouring C", "isotope": "35Cl", "quadrupole_coupling_size_MHz": 77.8, "highest_NQR_line_MHz": 38.9}, "Cl2": {"Vzz_1e21_V_per_m2": 39.6, "asymmetry": 0.03, "Vzz_axis": "towards a neighbouring C", "isotope": "35Cl", "quadrupole_coupling_size_MHz": 78.2, "highest_NQR_line_MHz": 39.1}, "Cl3": {"Vzz_1e21_V_per_m2": 29.0, "asymmetry": 0.26, "Vzz_axis": "at right angles to c (towards a neighbouring P)", "isotope": "35Cl", "quadrupole_coupling_size_MHz": 57.2, "highest_NQR_line_MHz": 28.9}}}, "ground_state": {"method": "r²SCAN+rVV10", "program": "dft", "energy_above_hull_meV_per_atom": 136, "magnetic_order": "none"}, "notes_on_the_results": {"notes": ["By Löwdin's projections, Cl1's p orbital along the axis of Vzz holds 1.23 electrons, and the two across it 1.93 each on average; Cl2's p orbital along the axis of Vzz holds 1.23 electrons, and the two across it 1.94 each on average; Cl3's p orbital along the axis of Vzz holds 1.41 electrons, and the two across it 1.91 each on average. These counts move charge from anions to cations, so they compare only between sites with like neighbours, and to about 0.03 electron. In our tests such counts followed large changes of a gradient, but not always those of about 10%."]}, "run_times": {"this_property": ["r²SCAN+rVV10 single point with electric field gradients (24 atoms, 80 k-points): 10 s on 16 vCPUs (Intel Xeon).", "r²SCAN+rVV10 single point (24 atoms, 80 k-points): 13 s on 16 vCPUs (Intel Xeon).", "Together these used 6.1 vCPU-minutes."]}}